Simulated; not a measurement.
{"formula": "Ni4PdN", "space_group": "C2/c", "property": "relaxed structure and formation energy", "method": {"name": "r²SCAN", "program": "dft", "known_error": "On alloys and other crystals with few anions or none in our tests, it missed measured formation enthalpies by 0.05 eV per atom and volumes by 1.5% on average. Its competing phases and elements may have used any of our builds. Put on one zero, their energies agreed within 0.13 meV per atom in nine of ten, but about one magnetic run in fifty ended in another state."}, "notes": ["A learned potential took the relaxation's first steps, and DFT finished it. No distortion of lower symmetry was looked for, except any that an order of spins or orbitals brings, so the crystal may be unstable against one.", "The hull is built from a list of measured and predicted phases of these elements, in the same method. Most of those were relaxed by a learned potential and then loosely by DFT, which in a few left the potential's cell as it was.", "In our tests the cohesive energies of 22 transition metals missed by 0.4 eV per atom on average, and a compound carries its elements' errors in proportion.", "The states at the Fermi level are averaged over about 0.1 eV.", "A label such as Ni1 counts that element's sites, in the structure's order.", "Our list of phases has no other structure of this formula, so none was compared."], "structure": {"cell": {"a": 11.427, "b": 4.595, "c": 5.083, "beta": 106.17}, "sites": [["Ni", "8f", 0.0979, 0.0848, 0.9367], ["Ni", "8f", 0.2019, 0.4148, 0.6526], ["Pd", "4e", 0, 0.3969, 0.25], ["N", "4c", 0.25, 0.25, 0]], "relaxed_in": "r²SCAN", "before_relaxation": {"source": "a calculated one from the Alexandria database", "space_group": "C2/c", "cell": {"a": 11.569, "b": 4.633, "c": 5.134, "beta": 106.33}, "sites": [["Ni", "8f", 0.0978, 0.0862, 0.9373], ["Ni", "8f", 0.2021, 0.4164, 0.6537], ["Pd", "4e", 0, 0.3964, 0.25], ["N", "4c", 0.25, 0.25, 0]]}}, "values": {"formation_energy_eV_per_atom": 0.048, "energy_above_hull_meV_per_atom": 60, "cohesive_energy_eV_per_atom": 4.54, "band_gap_eV": 0.0, "states_at_fermi_level_per_eV_per_atom": 0.81, "unenhanced_sommerfeld_coefficient_mJ_per_K2_per_mol_of_atoms": 1.91, "density_g_per_cm3": 9.21, "volume_Å3_per_atom": 10.68, "magnetic_order": "none", "dimensions_of_bonding": 3, "is_polar": false, "nearest_neighbours_Å": {"Ni–N": 1.84, "Ni–Pd": 2.54}, "neighbours": {"Ni1": "1 N at 1.84 Å, 9 Ni at 2.50 to 2.68 Å and 3 Pd (1 at 2.54, 1 at 2.61 and 1 at 2.69 Å)", "Ni2": "2 N at 1.86 and 1.87 Å (133° apart), 10 Ni at 2.57 to 2.68 Å and 2 Pd at 2.62 and 2.64 Å", "Pd": "10 Ni at 2.54 to 2.69 Å and 2 Pd at 2.71 Å [anticuboctahedron]", "N": "6 Ni (2 at 1.84, 2 at 1.86 and 2 at 1.87 Å) [NNi₆ octahedron]"}, "lowest_mixture_of_other_formulas": [{"formula": "Ni3PdN", "space_group": "Pm-3m", "share_of_atoms": 0.833, "formation_energy_eV_per_atom": -0.014, "structure_is_by_analogy": true}, {"formula": "Ni", "share_of_atoms": 0.167}], "energy_above_that_mixture_meV_per_atom": 60}, "notes_on_the_results": {"notes": ["The formation energy is relative to ferromagnetic fcc Ni, fcc Pd (ferromagnetic in r²SCAN, unlike the real metal; the moments lower that metal by about 10 meV per Pd atom) and N₂ molecules.", "No lower state came from starting with parallel or opposed spins."]}, "run_times": {"relaxation_and_ground_state": ["The learned potential PET-OMat, first guess at the structure, which DFT may not use (12 atoms): 12 s on 4 vCPUs (AMD EPYC).", "r²SCAN single point, 3 runs (12 atoms): from 14 s (75 k-points, spin-polarised) to 19 s (360 k-points, light settings) on 4 vCPUs (AMD EPYC), summing to 51 s.", "r²SCAN single point, 16 runs: from 13 s to 37 s (both of those: 12 atoms, 360 k-points, spin-polarised, light settings) on 16 vCPUs, summing to 5.8 min.", "r²SCAN relaxation (12 atoms, 360 k-points, 6 steps): 16 s on 16 vCPUs (AMD EPYC).", "r²SCAN single point with band energies (12 atoms, 360 k-points, bands at 498 k-points): 21 s on 16 vCPUs (AMD EPYC).", "Together these used 1.8 vCPU-hours."]}}